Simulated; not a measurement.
{"formula": "CsLiAc2Se4", "space_group": "Cmcm", "property": "relaxed structure and formation energy", "method": {"name": "r²SCAN+rVV10", "program": "dft", "known_error": "On compounds with a large volume per atom in our tests, it missed measured formation enthalpies by 0.06 eV per atom and volumes by 1.7% on average."}, "notes": ["A learned potential took the relaxation's first steps, and DFT finished it. No distortion of lower symmetry was looked for, except any that an order of spins or orbitals brings, so the crystal may be unstable against one.", "The values with spin–orbit coupling rest on a further run, with no atom moved. All the others leave it out.", "The hull is built from a list of measured and predicted phases of these elements, in the same method. Most of those were relaxed by a learned potential and then loosely by DFT, which in a few left the potential's cell as it was.", "A label such as Se1 counts that element's sites, in the structure's order.", "The formation energy is relative to bcc Cs, bcc Li, fcc Ac and trigonal Se.", "Our list of phases has no other structure of this formula, so none was compared.", "Actinium has no stable isotope, so this crystal is radioactive.", "The gap in r²SCAN+rVV10 is typically 20 to 30% too narrow, by our tests."], "structure": {"cell": {"a": 4.532, "b": 15.237, "c": 15.44}, "sites": [["Cs", "4c", 0, 0.1057, 0.25], ["Li", "4c", 0, 0.8321, 0.25], ["Ac", "8f", 0, 0.3661, 0.0595], ["Se", "4a", 0, 0, 0], ["Se", "4c", 0, 0.4182, 0.25], ["Se", "8f", 0, 0.2603, 0.6112]], "relaxed_in": "r²SCAN+rVV10", "before_relaxation": {"source": "a calculated one from the Alexandria database", "space_group": "Cmcm", "cell": {"a": 4.567, "b": 15.414, "c": 15.572}, "sites": [["Cs", "4c", 0, 0.1051, 0.25], ["Li", "4c", 0, 0.8319, 0.25], ["Ac", "8f", 0, 0.3661, 0.0594], ["Se", "4a", 0, 0, 0], ["Se", "4c", 0, 0.4166, 0.25], ["Se", "8f", 0, 0.2588, 0.6096]]}}, "values": {"formation_energy_eV_per_atom": -2.061, "energy_above_hull_meV_per_atom": 2, "cohesive_energy_eV_per_atom": 4.67, "band_gap_eV": 2.22, "gap_is_direct": false, "least_direct_gap_eV": 2.26, "density_g_per_cm3": 5.67, "volume_Å3_per_atom": 33.32, "magnetic_order": "none", "formation_energy_with_spin_orbit_eV_per_atom": -2.058, "band_gap_with_spin_orbit_eV": 2.19, "least_direct_gap_with_spin_orbit_eV": 2.24, "dimensions_of_bonding": 3, "is_polar": false, "nearest_neighbours_Å": {"Li–Se": 2.56, "Ac–Se": 3.05, "Cs–Se": 3.65}, "neighbours": {"Cs": "8 Se (2 at 3.65, 4 at 3.73 and 2 at 4.18 Å) and 3 Li (2 at 4.13 and 1 at 4.17 Å) [1 more Se at 4.76 Å]", "Li": "4 Se (2 at 2.56 and 2 at 2.62 Å) [LiSe₄ tetrahedron, angles 106 to 120°]", "Ac": "6 Se at 3.05 to 3.18 Å [AcSe₆ octahedron, angles 84 to 96°]", "Se1": "4 Ac at 3.18 Å and 2 Cs at 4.18 Å", "Se2": "2 Li at 2.62 Å (120° apart), 2 Ac at 3.05 Å and 2 Cs at 3.65 Å", "Se3": "1 Li at 2.56 Å, 3 Ac (2 at 3.08 and 1 at 3.09 Å) and 2 Cs at 3.73 Å"}, "shortest_distances_of_other_pairs_Å": {"Li–Ac": 3.75}, "lowest_mixture_of_other_formulas": [{"formula": "CsAcSe2", "space_group": "R-3m", "share_of_atoms": 0.5, "formation_energy_eV_per_atom": -2.103, "structure_is_from": "Alexandria"}, {"formula": "Ac2Se3", "space_group": "Pnma", "share_of_atoms": 0.312, "formation_energy_eV_per_atom": -2.384, "structure_is_by_analogy": true}, {"formula": "Li2Se", "space_group": "Fm-3m", "share_of_atoms": 0.188, "formation_energy_eV_per_atom": -1.42, "structure_is_from": "the Materials Project"}], "energy_above_that_mixture_meV_per_atom": 2}, "notes_on_the_results": {"notes": ["Through its 4 Se, Li shares edges with 4 Ac, and corners with 2 Li (Li–Se–Li 120°) and 2 Ac. Through its 6 Se, Ac shares edges with 2 Li and 5 Ac, and corners with 1 Li and 3 Ac (Ac–Se–Ac 150 to 180°). That count leaves out Cs.", "No moments survive from a start with parallel spins.", "The band gap is indirect, from a point near k = (0, 1, 0.33) to the zone-boundary point k = (0, 1, 0). At their nearest, the two edges' k-points lie 0.14 Å⁻¹ apart. The least direct gap lies at a point near k = (0, 1, 0.31). Here k is in the reciprocal axes of the conventional cell."]}, "run_times": {"relaxation_and_ground_state": ["The learned potential PET-MAD, first guess at the structure, which DFT may not use (16 atoms): 13 s on 4 vCPUs (AMD EPYC).", "r²SCAN+rVV10 single point, 2 runs (16 atoms): 82 s (12 k-points) and 2.7 min (24 k-points, spin-polarised) on 4 vCPUs (Intel Xeon).", "r²SCAN+rVV10 single point (16 atoms, 80 k-points): 26 s on 16 vCPUs (Intel Xeon).", "r²SCAN+rVV10 relaxation (16 atoms, 24 k-points, 8 steps): 2.5 min on 16 vCPUs (Intel Xeon).", "r²SCAN+rVV10 single point with band energies, 2 runs (16 atoms, 24 k-points): 10 s (bands at 14 k-points) and 19 s (bands at 28 k-points) on 16 vCPUs.", "r²SCAN+rVV10 single point with band energies (16 atoms, 24 k-points, bands at 7 k-points): 83 s on 4 vCPUs (Intel Xeon).", "r²SCAN+rVV10+SOC single point with band energies (16 atoms, 12 k-points, bands at 11 k-points): 2.5 min on 16 vCPUs (Intel Xeon).", "Together these used 2.0 vCPU-hours."]}}